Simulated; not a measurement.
{"formula": "ZrSe2", "space_group": "P-3m1", "property": "relaxed structure and ground state", "method": {"name": "r²SCAN", "program": "dft", "in_general": "The crystal is relaxed with density functional theory in a plane-wave PAW code, using r²SCAN, a meta-GGA functional, with spin. DFT starts from a learned potential's guess (PET-MAD or PET-OMat) where that lies near the starting structure, and from the starting structure too where the guess goes far. A few collinear magnetic orders are tried wherever a moment survives, and the relaxation keeps the starting symmetry unless such an order lowers it. All this is at 0 K, for perfectly ordered crystals, without zero-point energy, spin–orbit coupling, a Hubbard U or long-range dispersion forces."}, "values": {"volume_Å3_per_atom": 26.88, "density_g_per_cm3": 5.13, "formation_energy_eV_per_atom": -1.577, "cohesive_energy_eV_per_atom": 5.16, "band_gap_eV": 0.76, "least_direct_gap_eV": 1.43, "magnetic_order": "none"}, "structure": {"cell": {"a": 3.809, "c": 6.418}, "sites": [["Zr", "1a", 0, 0, 0], ["Se", "2d", "1/3", "2/3", 0.2434]], "relaxed_in": "r²SCAN", "starting_structure": "a calculated one from the Materials Project", "before_relaxation": {"space_group": "P-3m1", "cell": {"a": 3.811, "c": 6.4}, "sites": [["Zr", "1a", 0, 0, 0], ["Se", "2d", "1/3", "2/3", 0.2441]]}}, "notes_on_the_results": {"notes": ["Relaxed ZrSe₂: space group P-3m1, 3 atoms in the primitive cell, 26.88 Å³ per atom, 5.13 g/cm³", "Neighbours: Zr has 6 Se at 2.70 Å [ZrSe₆ octahedron]. Se has 3 Zr at 2.70 Å. The shortest Zr–Zr distance is 3.81 Å.", "The strongest bonds, judged by their lengths, form layers, and the shortest contact between those is Se–Se at 3.96 Å.", "Formation energy: −1.577 eV per atom, from ω-Zr (space group P6/mmm, lower in r²SCAN than its usual form) and trigonal Se (space group P3_121).", "Magnetism: no moments survive from a start with parallel spins.", "Band gap (r²SCAN): 0.76 eV, indirect, from Γ to L. The least direct gap is 1.43 eV, at Γ."]}, "run_times": {"this_calculation": ["r²SCAN single point, 2 runs (3 atoms): 4 s (144 k-points, spin-polarised) and 4 s (576 k-points) on 4 vCPUs (Intel Xeon).", "r²SCAN relaxation, 2 runs (3 atoms): 6 s (576 k-points, 2 steps) and 7 s (288 k-points, 6 steps) on 4 vCPUs (Intel Xeon).", "r²SCAN single point with band energies, 3 runs (3 atoms, 320 k-points): from 3 s (bands at 21 k-points) to 6 s (bands at 190 k-points) on 4 vCPUs (Intel Xeon), summing to 13 s.", "Together these used 2.3 vCPU-minutes."]}}